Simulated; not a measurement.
{"formula": "TiNb4B6", "space_group": "Cmmm", "property": "plasma frequency and Fermi velocity", "method": {"name": "r²SCAN", "program": "The DFT code and BoltzTraP2 26.3.1", "known_error": "In our tests on 28 metals, its plasma frequencies missed the measured ones by 13% in the median and were mostly too high, most of all in the magnets Fe and FeSn, at 1.7 and 2.6 times the measured."}, "notes": ["BoltzTraP2 interpolated the bands from 2256 irreducible k-points. The sums over the Fermi surface are at 300 K, without spin–orbit coupling. The plasma frequency is Drude's, unscreened. All electrons are taken to have one mean free path λ, which isn't calculated. Correlations that make electrons heavier are left out."], "values": {"plasma_frequency_eV": 4.16, "rms_fermi_velocity_1e5_m_per_s": 5.93, "resistivity_times_mean_free_path_1e-16_ohm_m2": 17.7, "lowest_plasma_frequency_eV": 4.0, "highest_plasma_frequency_eV": 4.46, "resistivity_times_mean_free_path_along_best_axis_1e-16_ohm_m2": 15.5, "resistivity_times_mean_free_path_along_worst_axis_1e-16_ohm_m2": 19.2}, "structure": {"cell": {"a": 3.132, "b": 22.729, "c": 3.289}, "sites": [["Ti", "2a", 0, 0, 0], ["Nb", "4i", 0, 0.3869, 0], ["Nb", "4j", 0, 0.1938, 0.5], ["B", "4i", 0, 0.2722, 0], ["B", "4j", 0, 0.0797, 0.5], ["B", "4j", 0, 0.4616, 0.5]], "relaxed_in": "r²SCAN", "starting_structure": "a calculated one from the Open Quantum Materials Database"}, "ground_state": {"method": "r²SCAN", "program": "dft", "energy_above_hull_meV_per_atom": 14, "magnetic_order": "none"}, "notes_on_the_results": {"notes": ["The plasma frequency is 4.46 eV along a, 4.01 along c and 4.00 along b, with a root mean square of 4.16. On their own k-mesh, these sums have 0.20 states per eV and atom at the Fermi level.", "The resistivity times λ is 15.5 × 10⁻¹⁶ Ω m² along a, 19.0 along c and 19.2 along b, with a harmonic mean of 17.7."]}, "run_times": {"this_property": ["r²SCAN single point with band energies, 8 runs (11 atoms, 560 k-points): from 7 s (bands at 128 k-points) to 15 s (bands at 1,128 k-points) on 16 vCPUs (AMD EPYC), summing to 1.7 min.", "BoltzTraP2, band interpolation and Boltzmann transport, 4 runs (11 atoms, 7 bands): from 8 s (417 irreducible k-points) to 37 s (2,256 irreducible k-points) on 4 vCPUs (AMD EPYC), summing to 64 s.", "Together these used 31 vCPU-minutes."]}}